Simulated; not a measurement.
{"property": "binding of a point defect to a dislocation", "host": "SiC", "host_structure": "zinc-blende", "dislocation": "30° Shockley partial", "burgers_vector": "1/6⟨112⟩, 1.78 Å long", "line": "⟨110⟩", "glide_plane": "{111}", "core": "Si core", "form": "glide set, with its core atoms paired along the line", "defect": "Sc in place of Si", "series": ["Substitutes for Si, and its vacancy, at the 30° Shockley partial (Si core) in 3C-SiC, by defect", "Sc in place of Si at the dislocations of 3C-SiC, by dislocation"], "definition": "The defect's energy in the perfect crystal less that at its best place found at the core, each over the same cell without it, so that a positive value means attraction. The defect is defined by the atoms added and removed, and may take any shape. The main value has the Fermi level at the middle of each method's own gap, and on each side the charge that HSE06 makes stable there, among those found. The cores' own bands keep their filling.", "cell": "A periodic cell of 576 atoms, 12.3 Å long along the line, has two straight dislocations of opposite sign, joined by a ribbon of intrinsic stacking fault. Each lies 15 Å from the nearest other, and the cell was strained to cancel its mean stress, except along the line. The two cores are chemically unlike. One dislocation takes the defect.", "method": "Plane-wave PAW DFT in our DFT code, at 0 K, with no vibrations or spin–orbit coupling. Every run has a cutoff of 330 eV (the middle of its fade, and below the program's default for many elements) and Gaussian smearing of 0.01 eV. r²SCAN relaxed the structures, at its own lattice. The values in HSE06 and a dielectric-dependent r²SCAN hybrid (15.3% exact exchange, which is 1/ε∞ in r²SCAN) are single points on those. Each supercell's energy follows our DFT code's search for lower electronic states, magnetic ones included. The reference is a perfect supercell of 576 atoms with the same length along the line. Forces are under 0.02 eV/Å, at the k-point (¼, ¼, ¼). Charged cells have Kumagai and Oba's correction, with r²SCAN's static permittivity (a mean of 9.8), and the two cells are aligned by the potential at the atoms farthest from the cores. A charge counts only where our own test finds its carriers bound to the defect, and not spread through the cell or along a core. A carrier that only a hybrid's own relaxation would trap is missed.", "search": "At the core the learned potential PET-MAD made 62 relaxations, from unlike sites and from random leaps. At each charge of the main search another learned potential relaxed 41 starts. DFT relaxed 27 structures: the lowest of those and some sites picked for their strain or bonding, and at other charges its own lowest and some with a bond opened. The perfect crystal was searched likewise, with 3 in DFT.", "known_errors": "This kind of calculation missed its small check against measurements. In Si, r²SCAN binds neutral O 44% and neutral B 90% more strongly than measured, and neutral Au 53% more weakly, though measurements average over sites. A weaker check of sites, mostly against images of nitride alloys, passed with 9 of 10: in eight cases in GaN, AlN and diamond (four from one experiment) r²SCAN puts the solute on the observed side of the core, as its size alone would, and in GaN it picks the dislocation that gathers more Al, but not the one that gathers more Mg. Binding energies in other hosts, and the charge levels, are unchecked. In 15 repeats, a cell with 1.8 times the atoms changed r²SCAN's binding by 0.025 eV (3%) on average, and by up to 0.08 eV (20%) for a charged dopant in GaAs. In 5, a longer line changed it by 0.016 eV (1%) on average. In 29 random cases, two searches from different seeds, one twice as wide and neither with exchanges of atoms, gave main values within 0.05 eV in 25. For a vacancy and an interstitial in SiC they differed by 0.6 and 0.7 eV (19 and 66%). In 6 cases the energy at some charge differed by over 0.1 eV, so the other charges and the levels are less sure. On 67 bindings in 14 semiconductors, r²SCAN in VASP differed by 0.024 eV (2%) on average, and at most by 0.18 eV (43%), for Cu in InP. That leaves out five in which VASP ended in another spin state, and those in which it gave no value. In 58 tests of r²SCAN, PBEsol and RPBE on small cells, these settings gave forces within 0.5% of those at 600 eV with the default cores.", "charge": {"at_the_core": 1, "in_the_perfect_crystal": -1}, "binding_energy_eV": {"r²SCAN": 1.54, "HSE06": 1.79, "dielectric-dependent r²SCAN hybrid": 1.67}, "agreement": "All find attraction. They span 0.25 eV, or 15% of their mean size.", "by_charge": {"+3": {"r²SCAN at the core": "4 C at 2.06–2.38 Å, 0.0 μB, but not stable while the clean core is neutral, so the core itself may hold these carriers", "r²SCAN in the perfect crystal": "not calculated"}, "+2": {"r²SCAN at the core": "4 C at 2.08–2.40 Å, 1.0 μB, but not stable while the clean core is neutral, so the core itself may hold these carriers", "r²SCAN in the perfect crystal": "not calculated"}, "+1": {"r²SCAN at the core": "4 C + 1 Si at 2.07–2.55 Å, 0.0 μB", "r²SCAN in the perfect crystal": "leaves holes in a band"}, "0": {"r²SCAN at the core": "4 C at 2.09–2.21 Å, 1.0 μB", "r²SCAN in the perfect crystal": "4 C at 2.10–2.16 Å, 1.0 μB", "binding_eV": {"r²SCAN": 1.62}}, "−1": {"r²SCAN at the core": "4 C at 2.13–2.16 Å, 0.0 μB", "r²SCAN in the perfect crystal": "4 C at 2.10–2.11 Å, 0.0 μB", "binding_eV": {"r²SCAN": 1.15, "HSE06": 1.17}}}, "charge_levels": {"about": "Transitions between the charges that count, in eV above the perfect crystal's valence edge, so with no shallow, hydrogen-like ones. HSE06 has only the charges that r²SCAN makes stable in or near its gap, at the core or in the crystal. The core's are given only within the window in which the clean core stays neutral, as judged by the clean array's bands and by opening a bond to trap two carriers.", "r²SCAN": {"crystal's_gap": 1.72, "in_the_perfect_crystal": {"0/−1": 0.31}, "window": [0.49, 1.72], "at_the_core": {"+1/−1": 1.06}, "binding_eV_with_the_Fermi_level_at_the_window's_ends": [2.29, 1.15]}, "HSE06": {"crystal's_gap": 2.23, "in_the_perfect_crystal": {"0/−1": 0.57}, "window": [0.77, 2.23], "at_the_core": {"+1/−1": 1.42}, "binding_eV_with_the_Fermi_level_at_the_window's_ends": [2.48, 1.17]}}, "by_place": {"about": "r²SCAN's binding at each unlike place that it relaxed, with the charge −1 there and in the perfect crystal.", "columns": ["x from the core's middle (Å)", "y", "the clean site's volume (% over the crystal's)", "nearest atoms", "binding (eV)"], "rows": [[1.4, -2.1, 5.8, "4 C at 2.13–2.16 Å", 1.15], [1.4, -2.1, 5.2, "4 C at 2.12–2.17 Å", 1.04], [-1.3, -2.0, 4.2, "4 C at 2.11–2.18 Å", 0.93], [2.5, 0.3, -2.1, "4 C at 2.11–2.19 Å", 0.92], [2.5, 0.4, 0.1, "4 C at 2.10–2.14 Å", 0.64], [-7.9, 7.9, 0.1, "4 C at 2.10–2.11 Å", 0.03, "between the dislocations"], [-0.7, 3.0, -4.6, "4 C at 2.10–2.11 Å", -0.1], [0.0, 0.5, 11.1, "3 C at 2.07–2.11 Å", -0.43], [0.2, 0.5, 11.9, "4 C + 1 Si at 2.08–2.55 Å", -0.63]]}, "structures_in_r²SCAN": {"about": "Of the main states. Atoms are given in Å from the guest, with z along the line, and at the core y normal to {111}. The crystal's nearest neighbours are 1.89 Å apart. A Löwdin charge depends on its basis, and suits only a comparison of the two places.", "clean_core": {"period_ang": 6.16, "in_6.16_ang_of_line": {"rings_of_3_4_5_or_7_atoms": {"5": 3}, "atoms_without_their_four_usual_neighbours": {"Si bonded to 3 C and 1 Si": 2}}, "shortest_and_longest_bonds_ang": {"Si–C": [1.84, 2.0], "Si–Si": [2.37, 2.37]}, "least_and_greatest_bond_angle_deg": [91, 124]}, "at_the_core": {"ang_from_the_core's_middle": 0.6, "side": "the extra half-plane's (compressed)", "clean_site's_Voronoi_volume_percent_over_the_crystal's": 11.1, "clean_site's_neighbours": {"C": 3, "Si": 1}, "electron's_potential_energy_at_the_clean_site_over_the_far_atoms'_eV": 0.42, "nearest_atoms": "4 C + 1 Si at 2.07–2.55 Å", "ang_off_its_site": 1.16, "host_atoms_that_moved_over_0.3_bonds": 0, "Lowdin_charge_e": 0.98, "moment_added_to_the_cell_muB": 0.0, "charge_correction_eV": 0.11, "atoms": ["Sc 0.00 0.00 0.00", "C -1.85 -0.82 -0.44", "C -0.11 1.95 -0.76", "C 1.59 -0.79 -1.17", "C 1.41 -0.75 1.93", "Si 2.51 -0.14 0.43", "Si -0.14 0.06 2.74", "Si -1.00 2.50 0.78", "Si -2.70 -0.15 1.04", "C -0.11 1.86 2.29", "Si -1.55 -2.64 -0.23", "Si 1.66 2.43 -0.91", "C 2.53 1.75 0.60", "C -1.78 -0.78 2.58", "Si 1.32 -2.64 -1.40", "Si -2.60 -0.12 -1.98", "C -2.71 1.75 0.93"]}, "in_the_perfect_crystal": {"nearest_atoms": "4 C at 2.10–2.11 Å", "ang_off_its_site": 0.01, "host_atoms_that_moved_over_0.3_bonds": 0, "Lowdin_charge_e": 1.04, "moment_added_to_the_cell_muB": 0.0, "charge_correction_eV": 0.08, "atoms": ["Sc 0.00 0.00 0.00", "C 1.00 -0.71 1.71", "C 1.00 -0.71 -1.71", "C 0.00 2.11 0.00", "C -1.98 -0.71 0.00", "Si 0.02 -0.02 3.10", "Si 0.02 -0.02 -3.10", "Si -2.70 -0.02 1.54", "Si -0.88 2.55 1.54", "Si -2.70 -0.02 -1.54", "Si -0.88 2.55 -1.54", "Si 1.78 2.55 0.00", "Si -1.81 -2.53 0.00", "Si 2.69 -0.02 1.57", "Si 2.69 -0.02 -1.57", "Si 0.91 -2.53 1.57", "Si 0.91 -2.53 -1.57"]}}, "run_times": ["r²SCAN relaxation of the host alone in the dipole's cell, with a search for lower electronic states, in our DFT code (576 atoms): 290 s on 16 vCPUs (AMD EPYC).", "a search of a defect's sites and shapes, with the learned potential PET-MAD, 2 runs (576 atoms): 283 to 453 s each on 16 vCPUs (AMD EPYC, Intel Xeon).", "r²SCAN relaxation of the defect in the dipole's cell, with a search for lower electronic states, in our DFT code, 27 runs (576 atoms): 22 to 57 s each on one H100.", "relaxations with a learned potential, and not DFT, 8 runs (576 atoms): 5 to 19 s each on one shared H100.", "r²SCAN relaxation of the host after the guest has left, in the dipole's cell, with a search for lower electronic states, in our DFT code, 5 runs (576 atoms): 19 to 24 s each on one H100.", "HSE06 single point of the defect in the dipole's cell, with a search for lower electronic states, in our DFT code, 4 runs (576 atoms): 32 to 44 s each on one H100.", "HSE06 single point of the host alone in the dipole's cell, with a search for lower electronic states, in our DFT code (576 atoms): 27 s on one H200.", "r²SCAN relaxation of carriers that the clean core traps, in the dipole's cell, with a search for lower electronic states, in our DFT code, 2 runs (576 atoms): 298 to 303 s each on 16 vCPUs (AMD EPYC).", "HSE06 single point of carriers that the clean core traps, in the dipole's cell, with a search for lower electronic states, in our DFT code (576 atoms): 28 s on one H200.", "dielectric-dependent r²SCAN hybrid single point of the defect in the dipole's cell, with a search for lower electronic states, in our DFT code (576 atoms): 51 s on one H100.", "dielectric-dependent r²SCAN hybrid single point of the host alone in the dipole's cell, with a search for lower electronic states, in our DFT code (576 atoms): 38 s on one H200.", "r²SCAN relaxation of the host alone in the perfect supercell, with a search for lower electronic states, in our DFT code (576 atoms): 245 s on 16 vCPUs (AMD EPYC).", "r²SCAN relaxation of the defect in the perfect supercell, with a search for lower electronic states, in our DFT code, 3 runs (576 atoms): 21 to 105 s each on one H100.", "HSE06 single point of the defect in the perfect supercell, with a search for lower electronic states, in our DFT code, 2 runs (576 atoms): 31 to 34 s each on one H100.", "HSE06 single point of the host alone in the perfect supercell, with a search for lower electronic states, in our DFT code (576 atoms): 29 s on one H200.", "dielectric-dependent r²SCAN hybrid single point of the defect in the perfect supercell, with a search for lower electronic states, in our DFT code (576 atoms): 42 s on one H100.", "dielectric-dependent r²SCAN hybrid single point of the host alone in the perfect supercell, with a search for lower electronic states, in our DFT code (576 atoms): 36 s on one H200."]}